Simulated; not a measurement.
{"formula": "Y4Al2O9", "space_group": "P2_1/c", "property": "point defect", "of": {"defect": "N on O's site", "site": ["O", "4e", 0.1134, 0.7366, 0.5366]}, "method": {"name": "HSE06 supercell at one k-point, with the atoms held where r²SCAN left them after a search in PBEsol, and corrected for its size", "program": "VASP 6.6.1, with our DFT code for the band gap and the permittivities, and pydefect 0.10.1 for the correction", "known_error": "Only two deep acceptors' levels were checked, which were 0.06 and 0.13 eV deeper than measured."}, "notes": ["The remaining notes are on the crystal's structure and ground state.", "The gap in r²SCAN is typically 20 to 30% too narrow, by our tests."], "caution": "Some of these results are doubtful; see the notes after them.", "structure": {"cell": {"a": 7.347, "b": 10.415, "c": 11.135, "beta": 108.35}, "sites": [["Y", "4e", 0.0852, 0.117, 0.4117], ["Y", "4e", 0.2321, 0.6118, 0.7131], ["Y", "4e", 0.2764, 0.0941, 0.8051], ["Y", "4e", 0.4092, 0.6326, 0.0587], ["Al", "4e", 0.0883, 0.6801, 0.3842], ["Al", "4e", 0.4551, 0.1748, 0.1243], ["O", "4e", 0.0258, 0.5244, 0.3293], ["O", "4e", 0.0332, 0.2286, 0.7477], ["O", "4e", 0.1134, 0.7366, 0.5366], ["O", "4e", 0.1891, 0.0033, 0.6064], ["O", "4e", 0.3185, 0.7228, 0.3824], ["O", "4e", 0.3218, 0.2366, 0.9779], ["O", "4e", 0.3334, 0.0002, 0.3911], ["O", "4e", 0.4329, 0.0104, 0.1414], ["O", "4e", 0.4759, 0.2418, 0.7659]], "relaxed_in": "r²SCAN", "starting_structure": "a calculated one from the Materials Project"}, "values": {"host_band_gap_eV": 6.13, "stable_charges": [3, 2, 1, 0, -1], "further_charges_may_be_stable": true, "transition_levels": [{"charges": "+3/+2", "above_valence_band_eV": 1.01, "below_conduction_band_eV": 5.12}, {"charges": "+2/+1", "above_valence_band_eV": 1.96, "below_conduction_band_eV": 4.17}, {"charges": "+1/0", "above_valence_band_eV": 2.27, "below_conduction_band_eV": 3.86}, {"charges": "0/-1", "above_valence_band_eV": 2.44, "below_conduction_band_eV": 3.69}]}, "ground_state": {"method": "r²SCAN", "program": "our DFT code", "energy_above_hull_meV_per_atom": 22, "magnetic_order": "none"}, "notes_on_the_results": {"notes": ["Charges from +3 to −1 were calculated, in a supercell of 120 atoms whose images lie 11.2 Å apart. There, at one mean-value k-point, away from Γ, VASP relaxed 18 defect structures with PBEsol, and then, with r²SCAN, the best at each charge that the defect held. A relaxation stops, often at its first step in the second functional, once it is predicted to gain under 4 meV more in the first or 8 meV in the second, and that gain is counted. One that runs out of steps may have up to 50 meV left. The size correction (after Kumagai and Oba) uses a static permittivity of 12.4 to 14.3 by axis. Of three sites it is on the one that is lowest at a charge of −1, by 0.04 and 0.16 eV in PBEsol. Its other charges were started only there, and on another site its levels may differ. Of the nine sites that O has, only three were calculated.", "VASP then ran HSE06 on five of the defect's structures and on the perfect cell, with the atoms held. Those are the states that were stable in r²SCAN or might become so, and the hybrid hasn't tested any other charge. The valence-band top is the perfect cell's highest level, moved by r²SCAN's step from its k-point to the true top, and the gap of 6.1 eV is HSE06's by our DFT code.", "As the Fermi level rises through the gap, the defect's charge goes from +3 to +2, then +1, then 0, then −1. (+3/+2) lies 1.01 eV above the valence-band top and 5.12 eV below the conduction-band bottom. (+2/+1) lies 1.96 eV above the valence-band top and 4.17 eV below the conduction-band bottom. (+1/0) lies 2.27 eV above the valence-band top and 3.86 eV below the conduction-band bottom. (0/−1) lies 2.44 eV above the valence-band top and 3.69 eV below the conduction-band bottom.", "Counting from the valence-band top, the study from r²SCAN's energies, in the same gap, has (+3/+2) at 0.87 eV; (+2/+1) at 1.93 eV; (+1/0) at 2.03 eV; (0/−1) at 2.47 eV.", "At a charge of −1, it has 1 Al at 1.78 Å and 3 Y at 2.23 to 2.34 Å, where O had 1 Al at 1.75 Å and 3 Y at 2.29 to 2.51 Å. At a charge of 0, with one unpaired electron and 77% of the atoms' spin on one N, it has 1 Al at 1.82 Å and 3 Y at 2.34 to 2.62 Å, where O had 1 Al at 1.75 Å and 3 Y at 2.29 to 2.51 Å. At a charge of +1, it has 1 O at 1.54 Å, 1 Al at 1.83 Å and 2 Y at 2.30 to 2.48 Å, where O had 1 Al at 1.75 Å and 3 Y at 2.29 to 2.51 Å (of which 1 Y is now 3.56 Å away), and lies 0.9 Å off the site, and one O atom has moved 0.9 Å towards the defect's site. At a charge of +2, with one unpaired electron and 68% of the atoms' spin on one N, it has 1 O at 1.38 Å, 1 Al at 1.88 Å and 1 Y at 2.40 Å, where O had 1 Al at 1.75 Å and 3 Y at 2.29 to 2.51 Å (of which 2 Y are now 2.76 to 3.69 Å away), and lies 1.0 Å off the site, and one O atom has moved 0.9 Å towards the defect's site. At a charge of +3, it has 2 O at 1.45 to 1.47 Å and 1 Al at 1.95 Å, where O had 1 Al at 1.75 Å and 3 Y at 2.29 to 2.51 Å (of which 3 Y are now 2.64 to 4.24 Å away), and lies 1.5 Å off the site, and 3 O atoms have moved 0.8 to 1.0 Å towards the defect's site.", "At a charge of +2, HSE06 leaves a force of 0.7 eV/Å, net of any in the perfect cell, on an atom, so that state might gain up to some tenths of an eV by relaxing.", "No charge more positive than +3 was calculated, though it may reach one, so a level may be missing. Only the nearest neighbours are listed, so longer bonds may be left out.", "The charge 0 is stable by only 0.08 eV, which is within this method's error, so it may not be stable at all. In the study in r²SCAN, the last hole at a charge of +3 is bound hardly more deeply, if at all, than one that traps itself in the perfect crystal, which gains 0.97 eV with its self-interaction avoided. So it may belong or pass to the host, and that charge may not be stable. HSE06 often makes so wide a gap too narrow, by a few tenths of an eV or, in the widest, by over 2 eV, so levels may lie further from one edge or both than is given, and one just inside the true gap may be missed.", "Another form of this crystal is 2 meV per atom lower, so this one may be unstable to a distortion that this supercell can't hold."]}, "run_times": {"this_property": ["Our DFT code, r²SCAN single point (60 atoms, 12 k-points): 17 s on 16 vCPUs (AMD EPYC).", "Our DFT code, HSE06 single point with band energies (60 atoms, 6 k-points, bands at 1 k-point): 2.3 min on 32 vCPUs (AMD EPYC).", "Our DFT code, r²SCAN single point with band energies (60 atoms, 36 k-points, bands at 4 k-points): 21 s on 16 vCPUs (AMD EPYC).", "Our DFT code, r²SCAN DFPT Γ-point phonons, permittivity and Born charges with their ground state (60 atoms, 12 k-points, further k-points of its own for the field's response): 6.9 min on 16 vCPUs (AMD EPYC).", "pydefect, finite-size charge corrections, 23 runs: 2 to 4 s each on 4 vCPUs, summing to 64 s.", "Its runs, timed or not, include those on the perfect crystal, and the semilocal search for the defect's structures."]}}